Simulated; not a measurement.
{"formula": "Ca3InGa", "space_group": "Cmcm", "property": "plasma frequency and Fermi velocity", "method": {"name": "r²SCAN", "program": "The DFT code and BoltzTraP2 26.3.1", "known_error": "In our tests on 28 metals, its plasma frequencies missed the measured ones by 13% in the median and were mostly too high, most of all in the magnets Fe and FeSn, at 1.7 and 2.6 times the measured."}, "notes": ["BoltzTraP2 interpolated the bands from 5838 irreducible k-points. The sums over the Fermi surface are at 300 K, without spin–orbit coupling. The plasma frequency is Drude's, unscreened. All electrons are taken to have one mean free path λ, which isn't calculated. Correlations that make electrons heavier are left out."], "values": {"plasma_frequency_eV": 4.41, "rms_fermi_velocity_1e5_m_per_s": 7.32, "resistivity_times_mean_free_path_1e-16_ohm_m2": 20.0, "lowest_plasma_frequency_eV": 3.79, "highest_plasma_frequency_eV": 4.7, "resistivity_times_mean_free_path_along_best_axis_1e-16_ohm_m2": 18.4, "resistivity_times_mean_free_path_along_worst_axis_1e-16_ohm_m2": 23.9}, "structure": {"cell": {"a": 5.318, "b": 21.026, "c": 5.306}, "sites": [["Ca", "4c", 0, 0.0734, 0.25], ["Ca", "4c", 0, 0.2501, 0.25], ["Ca", "4c", 0, 0.4272, 0.25], ["In", "4c", 0, 0.6585, 0.25], ["Ga", "4c", 0, 0.8431, 0.25]], "relaxed_in": "r²SCAN", "starting_structure": "a calculated one from the Alexandria database"}, "ground_state": {"method": "r²SCAN", "program": "dft", "energy_above_hull_meV_per_atom": 74, "magnetic_order": "none"}, "notes_on_the_results": {"notes": ["The plasma frequency is 4.70 eV along c, 4.68 along a and 3.79 along b, with a root mean square of 4.41. On their own k-mesh, these sums have 0.41 states per eV and atom at the Fermi level.", "The resistivity times λ is 18.4 × 10⁻¹⁶ Ω m² along c, 18.5 along a and 23.9 along b, with a harmonic mean of 20.0."]}, "run_times": {"this_property": ["r²SCAN single point with band energies, 13 runs (10 atoms, 144 k-points): from 11 s (bands at 56 k-points) to 69 s (bands at 1,946 k-points) on 16 vCPUs (AMD EPYC), summing to 7.5 min.", "BoltzTraP2, band interpolation and Boltzmann transport, 5 runs (10 atoms): from 6 s (7 bands, 56 irreducible k-points) to 33 s (10 bands, 2,169 irreducible k-points) on 4 vCPUs (AMD EPYC), summing to 61 s.", "BoltzTraP2, band interpolation and Boltzmann transport (10 atoms, 10 bands, 5,838 irreducible k-points): 2.8 min on 32 vCPUs (AMD EPYC).", "Together these used 3.5 vCPU-hours."]}}